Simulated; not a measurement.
{"formula": "Sr2Pd5Cu5", "space_group": "Pmmm", "property": "optical response and colour of a metal", "method": {"name": "r²SCAN", "program": "dft", "known_error": "In our tests on 21 metals, its reflectance near 633 nm missed the measured one by 4 percentage points in the median, but by 19 to 28 in copper, TiN and AuAl₂, and in an earlier test by 38 in VN."}, "notes": ["The spectrum is that of independent particles, without local fields or spin–orbit coupling. The free electrons' damping isn't calculated, but taken as 0.1 eV. The transitions between bands are smeared by 0.1 eV, and their lifetimes, which would smooth peaks and dips, are left out.", "A reflectance is a flat surface's at normal incidence, and the colour is that of its mirror reflection in daylight. They and ε are means over polarisations. The film is free-standing and has that mean ε, and the sunlight is AM1.5G. The sphere is far smaller than the wavelength, and a value for a range is a mean over photon energy.", "r²SCAN puts the filled d bands of Cu too high, so any transitions from them begin too low, in a true metal by some tenths of an eV.", "The lowest plasmon is taken as the first energy at which ε₁ rises through zero with an ε₂ under 2, or under 5 if that zero is sharp. The strongest peak of energy loss can lie far higher."], "caution": "The crystal's structure or ground state is in some doubt; see the notes after the results.", "structure": {"cell": {"a": 4.04, "b": 5.518, "c": 9.186}, "sites": [["Sr", "1a", 0, 0, 0], ["Sr", "1g", 0, 0.5, 0.5], ["Pd", "1d", 0.5, 0, 0.5], ["Pd", "4v", 0.5, 0.2514, 0.2417], ["Cu", "1f", 0.5, 0.5, 0], ["Cu", "2q", 0, 0, 0.3317], ["Cu", "2r", 0, 0.5, 0.1535]], "relaxed_in": "r²SCAN", "starting_structure": "a guess, made by putting other elements into another crystal's structure, and relaxing or resizing it with learned potentials"}, "values": {"unscreened_plasma_energy_of_free_electrons_eV": 4.08, "least_unscreened_plasma_energy_over_polarisations_eV": 3.44, "polarisation_of_plasmon_and_onset": "along a", "lowest_plasmon_eV": 7.86, "interband_onset_eV": null, "reflectance_percent": {"450 nm": 58, "550 nm": 59, "633 nm": 59, "650 nm": 60}, "permittivity_at_633_nm": {"ε1": -2.9, "ε2": 24}, "interband_ε2": {"0.5 eV": 10, "0.75 eV": 19, "1 eV": 22, "1.25 eV": 26, "1.5 eV": 26, "2 eV": 23, "3 eV": 10, "5 eV": 4.5}, "plasmonic_quality_−ε1/ε2_at_633_nm": 0.12, "colour_CIELAB": {"L*": 81, "a*": 0, "b*": 1, "C*": 1}, "sunlight_absorbed_by_an_opaque_piece_percent": 42, "daylight_through_a_10_nm_film_percent": 22, "width_of_hyperbolic_range_eV": 0.0, "absorption_of_a_small_sphere_in_water_um2_per_um3": {"400 to 700 nm": 17, "700 to 1350 nm": 4.0}, "mean_interband_ε2_from_800_to_2500_nm": 21}, "ground_state": {"method": "r²SCAN", "program": "dft", "energy_above_hull_meV_per_atom": 0, "magnetic_order": "none"}, "notes_on_the_results": {"notes": ["The free electrons' plasma energy is 4.08 eV (5.1 along a, 3.4 along b and 3.5 along c). The plasmon is given for light polarised along a, where the crystal conducts best. That polarisation's ε₁ first rises through zero at 0.74 eV, but with an ε₂ of 41 that is too damped to count as a plasmon. The lowest zero that is sharp, or has little loss, is the plasmon at 7.86 eV. By axis, the lowest plasmons are: 7.86 eV (a zero at 0.74 eV is too damped) along a, 8.00 eV (a zero at 0.76 eV is too damped) along b and none under 8 eV (a zero at 0.72 eV is too damped) along c.", "Up to 8 eV, the mean ε₂ of the transitions between bands has a local peak of 28 at 1.7 eV. For light polarised along a, the ε₂ of the transitions between bands is already over 1 at 0.3 eV, the lowest energy that is looked at, so no onset is given. A clear window, in which it stays under 1 just above the plasmon, is looked for only where the plasmon lies under 5 eV.", "At 633 nm, depending on the polarisation, it reflects 62% along a, 58% along b and 58% along c, a contrast of 4 points.", "The absorption of a small sphere of it in water has no strong, clear peak between 0.5 and 5 eV, but rises to 94 μm² per μm³ by 5 eV. The sphere's plasmon needs ε₁ near −3.5 and a small ε₂.", "From 0.78 eV to 1.92 eV, ε₁ is negative for one polarisation and positive for another, and that is the widest of several such stretches. But to count as hyperbolic it has to be larger in size than ε₂ in both, and no such range is 0.05 eV wide. Within that stretch it comes nearest at 1.60 eV, where ε is −9.7 + 25i along a, 12 + 26i along b and 13 + 30i along c.", "The remaining notes are on the crystal's structure and ground state.", "Learned potentials relaxed some other structures of this formula and put them higher, and DFT didn't calculate them, so one may still be lower."]}, "run_times": {"this_property": ["r²SCAN single point with independent-particle optics (12 atoms, 288 k-points, 144-point k-mesh for the optics, 200 bands, k·p interpolation between the k-points): 2.1 min on 4 vCPUs (AMD EPYC)."]}}